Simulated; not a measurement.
{"formula": "Ag3SnF7", "space_group": "Cm", "property": "lattice thermal conductivity", "of": {"temperature_K": 300}, "method": {"name": "harmonic phonons by finite displacements in r²SCAN", "program": "Our DFT code for the forces and phonopy 4.13 for the interpolation, with our own scripts for the force constants and sums", "known_error": "In our tests of r²SCAN, 11 of 136 crystals with a measured structure had an imaginary mode, and in 7 crystals whose lowest mode was at 20i to 73i cm⁻¹, VASP's lay within 9 cm⁻¹ of it."}, "notes": ["Wavevectors q are in the reciprocal axes of the conventional cell.", "The values leave out spin–orbit coupling.", "The remaining notes are on the crystal's structure and ground state.", "r²SCAN puts Cu's and Ag's filled d levels too high, so such a compound's gap is typically 1 to 2 eV too narrow, and can close.", "With spin–orbit coupling a gap in r²SCAN is usually too narrow, so it needn't be nearer the real one than the gap without."], "caution": "Some of these results are doubtful; see the notes after them.", "structure": {"cell": {"a": 7.939, "b": 7.881, "c": 5.92, "beta": 121.99}, "sites": [["Ag", "2a", 0, 0, 0], ["Ag", "4b", 0.0093, 0.2472, 0.3947], ["Sn", "2a", 0.4781, 0, 0.8682], ["F", "2a", 0.2142, 0, 0.4928], ["F", "2a", 0.3209, 0, 0.038], ["F", "2a", 0.637, 0, 0.6998], ["F", "4b", 0.178, 0.3436, 0.1707], ["F", "4b", 0.4046, 0.2462, 0.734]], "relaxed_in": "r²SCAN", "starting_structure": "a calculated one from the Alexandria database"}, "values": {"conductivity_W_per_m_K": null}, "ground_state": {"method": "r²SCAN", "program": "our DFT code", "energy_above_hull_meV_per_atom": 30, "magnetic_order": "none"}, "notes_on_the_results": {"notes": ["No conductivity was calculated, since the Boltzmann equation needs every phonon to be real.", "There are imaginary modes at 2 of the 6 wavevectors that were calculated. The lowest calculated mode is 21i cm⁻¹ at q = (1, 0, 1/2). It has 60% of its kinetic energy on Ag and 35% on F. F moves furthest. So the crystal would probably distort at 0 K, unless zero-point motion prevents it. Heat can make such a structure stable, which harmonic phonons can't show."]}, "run_times": {"this_property": ["Our DFT code, r²SCAN single point (11 atoms, 192 k-points): 33 s on 4 vCPUs (AMD EPYC).", "Our DFT code, r²SCAN single point, 161 runs: from 8 s (11 atoms, 192 k-points) to 27 s (22 atoms, 96 k-points) on 16 vCPUs, summing to 46 min.", "Our DFT code, r²SCAN DFPT permittivity and Born charges with their ground state (11 atoms, 144 k-points, further k-points of its own for the field's response): 47 s on 16 vCPUs (AMD EPYC).", "phonopy, phonon spectrum and thermal properties from given force constants (11 atoms): 4 s on 4 vCPUs (AMD EPYC).", "phonopy, phonon density of states from given force constants (11 atoms): 3 s on 4 vCPUs (AMD EPYC).", "Together these used 13 vCPU-hours."]}}